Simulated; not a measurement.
{"formula": "Cs2Mg2Te3", "space_group": "C2/m", "property": "spin–orbit splittings at the band edges", "method": {"name": "r²SCAN with spin–orbit coupling", "program": "dft", "known_error": "In our tests on 11 semiconductors with no atom heavier than tellurium, r²SCAN's split-off energies were typically 5% under the measured ones (in Carrier and Wei, arXiv:cond-mat/0403409), while its gaps are usually too narrow, and its spin splittings have had only one test against measurement (Sakano et al., arXiv:1205.3005)."}, "notes": ["The bands, and so the gap, were made self-consistent with spin–orbit coupling, with no atom moved.", "The crystal has an inversion, which with time reversal keeps every level twofold, so no band's spins are split.", "Coordinates of k are in the reciprocal axes of the conventional cell.", "The remaining notes are on the crystal's structure and ground state.", "The gap in r²SCAN+rVV10 is typically 20 to 30% too narrow, by our tests."], "structure": {"cell": {"a": 15.308, "b": 4.654, "c": 9.398, "beta": 123.26}, "sites": [["Cs", "4i", 0.4349, 0, 0.6495], ["Mg", "4i", 0.1951, 0, 0.0672], ["Te", "2a", 0, 0, 0], ["Te", "4i", 0.1881, 0, 0.7571]], "relaxed_in": "r²SCAN+rVV10", "starting_structure": "a calculated one from the Alexandria database"}, "values": {"r²SCAN_gap_without_the_coupling_eV": 2.28, "r²SCAN_gap_with_the_coupling_eV": 2.2, "valence_top_at": "zone-boundary point k = (1, 0, −0.5)", "conduction_bottom_at": "Γ", "valence_spin_splitting_meV": 0, "valence_spin_splitting_coefficient_α_eV_Å": 0, "conduction_spin_splitting_meV": 0, "conduction_spin_splitting_coefficient_α_eV_Å": 0}, "ground_state": {"method": "r²SCAN+rVV10", "program": "dft", "energy_above_hull_meV_per_atom": 37, "magnetic_order": "none"}, "notes_on_the_results": {"notes": ["Without the coupling, neither edge is a threefold level that lies clear of the other bands, so no split-off energy is given."]}, "run_times": {"this_property": ["r²SCAN single point, 2 runs (7 atoms): 4 s (45 k-points) and 7 s (144 k-points) on 4 vCPUs (AMD EPYC).", "r²SCAN single point with band energies, 3 runs (7 atoms, 45 k-points): from 5 s (bands at 21 k-points) to 19 s (bands at 86 k-points) on 4 vCPUs, summing to 34 s.", "r²SCAN+SOC single point with band energies (7 atoms, 45 k-points, with a search for the band edges over many further k-points): 6 s on 16 vCPUs (AMD EPYC).", "Together these used 4.6 vCPU-minutes."]}}